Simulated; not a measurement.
{"formula": "Rb3Ag2Cl5", "space_group": "Immm", "property": "orbital make-up of the electronic states", "method": {"name": "r²SCAN+rVV10, with Löwdin's projections of the states", "program": "our DFT code", "known_error": "In our tests on 61 crystals, our DFT code and VASP agreed within 0.05 eV on a centre and 1 point on a share nine times in ten, but another choice of orbitals often changes a share by 10 to 60% of itself, and typically moves a centre by 0.1 eV, or by 0.3 for an early metal's d and 0.7 for a metal's p."}, "notes": ["Our DFT code projects the states on free atoms' orbitals, made orthogonal by Löwdin's method, and our own script averages over energy, so counts and shares are approximate.", "A shell's centre is the mean energy of the middle 80% of its filled states, over all its element's atoms, and its marks are the means around their 10% and 90% points. Its count includes its share of the bonds, so a formally empty shell has one too.", "Energies are from the valence-band top, and states are counted down to −12 eV, or −17 for Rb 4p and Cl 3p. A shell may have gaps between its marks, so its centre is a mean and needn't be a level. Weight in a distant band can pull a mark far out, and the centre too.", "The shares of the highest filled and the lowest empty state are means over any states that are degenerate with them. Those within 0.3 eV can differ, since a flatter band nearby can outweigh that state.", "These states are calculated without spin–orbit coupling, which would split Rb 4p.", "The remaining notes are on the crystal's structure and ground state.", "r²SCAN+rVV10 puts Cu's and Ag's filled d levels too high, so such a compound's gap is typically 1 to 2 eV too narrow, and can close."], "caution": "Some of these results are doubtful; see the notes after them.", "values": {"filled_shells": {"Rb 4p": {"electrons_per_atom": 6.0, "centre_eV": -10.28, "lower_mark_eV": -10.5, "upper_mark_eV": -10.1}, "Ag 4d": {"electrons_per_atom": 9.9, "centre_eV": -2.16, "lower_mark_eV": -3.8, "upper_mark_eV": -0.8}, "Cl 3p": {"electrons_per_atom": 5.7, "centre_eV": -2.69, "lower_mark_eV": -4.1, "upper_mark_eV": -1.2}}, "shares_within_0.3_eV_of_the_valence_band_top_percent": {"Ag 4d": 50, "Cl 3p": 49, "the rest": 2}, "shares_within_0.3_eV_of_the_conduction_band_bottom_percent": {"Cl 3p": 11, "Ag 4d": 1, "the rest": 88}, "shares_of_the_highest_filled_state_percent": {"Cl 3p": 50, "Ag 4d": 49, "the rest": 1}, "shares_of_the_lowest_empty_state_percent": {"Cl 3p": 8, "Ag 4d": 1, "the rest": 91}}, "structure": {"cell": {"a": 3.97, "b": 5.485, "c": 24.874}, "sites": [["Rb", "2a", 0, 0, 0], ["Rb", "4j", 0.5, 0, 0.3869], ["Ag", "4j", 0.5, 0, 0.2101], ["Cl", "2c", 0.5, 0.5, 0], ["Cl", "4i", 0, 0, 0.2819], ["Cl", "4j", 0.5, 0, 0.1077]], "relaxed_in": "r²SCAN+rVV10", "starting_structure": "a calculated one, made by putting other elements into a structure from the Materials Project or the Crystallography Open Database and relaxing it with the learned potential PET-OMat"}, "ground_state": {"method": "r²SCAN+rVV10", "program": "our DFT code", "energy_above_hull_meV_per_atom": 10, "magnetic_order": "none"}, "notes_on_the_results": {"notes": ["The highest energy at which Rb 4p holds most of the states is −10.06 eV, and the next band begins 5.35 eV above that.", "The rest of the states lies in shells that aren't named, such as most elements' outer s, or in no orbital, as between the atoms. At the conduction-band bottom it is so large that the named shells are a poor description. Most metals' empty p shells aren't projected on, so their neighbours' counts and shares take in part of that weight."]}, "run_times": {"this_property": ["Our DFT code, r²SCAN+rVV10 single point with density of states (10 atoms, 7×7×7 k-mesh, 14×14×14 k-mesh for the density of states): 76 s on 16 vCPUs (Intel Xeon)."]}}